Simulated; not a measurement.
{"material": "amorphous As₁₄Ge₆Te₈₀", "family": "chalcogenide glasses", "design": {"Ge": 6, "As": 14, "Sb": 0, "Si": 0, "Ga": 0, "chalcogens": {"Te": 100}}, "nominal_atomic_percent": {"As": 14, "Ge": 6, "Te": 80.0}, "method": "A learned potential (a NEP fitted to r²SCAN-D3) cooled 16 melts of about 400 atoms from 1400 K at 0.5 K/ps in LAMMPS. The melts were cooled under 0.1 GPa, which was then released. The densities and neighbours are the potential's, at 300 K, over the 16 that stayed amorphous. The mean coordination counts an atom's neighbours, which lie within 1.18 times the sum of the covalent radii. The neighbours are counted in the same way. The rest are means over small cells, which the potential quenched faster. r²SCAN-D3 in the DFT code relaxed the atoms without spin, in a cell whose volume the potential had set, and HSE06 was run on the result. A gap lies between a cell's highest filled and lowest empty levels at Γ. The gap without tail states leaves about four orbitals per hundred atoms out of each band. The formation energy is from the elements' crystals, with no correction. The quench is many orders of magnitude faster than any real melt's, and the glass has no hydrogen or pores, so a deposited film may be denser or lighter. This composition may crystallise or unmix when it is really melted. In tests r²SCAN-D3 lowered the potential's resting cells by 20 to 75 meV/atom, so the potential's structures are approximate.", "check_against_measurements": {"summary": "This method's density was compared with 44 bulk chalcogenide glasses. It was 5% low on average and 12% low at worst, and a change between any two was off by 4.4% (root mean square). Between like glasses of one series it did no better than keeping the volume of an atom constant. The error follows the composition, for a reason that is unchecked. Ge–As–Se glasses with at most 25% Ge and at least 60% Se were 6 to 10% too light and GeS₂ 12%, while selenides with 33 to 40% Ge were within 2%, glasses with Ga within about 3%, and tellurides 0 to 5% too light. The number density is the same quantity over the known mean mass, so it has the same errors. No deposited film was compared, and nor was any gap, formation energy or coordination number.", "properties": {"density": {"bar": "met", "least_change_taken_as_resolved": "13%"}, "number density": {"bar": "met", "least_change_taken_as_resolved": "13%"}}}, "density_g_per_cm3": {"mean": 5.568, "standard_error": 0.005}, "atoms_per_nm3": {"mean": 28.676, "standard_error": 0.025}, "mean_coordination": {"mean": 2.547, "standard_error": 0.008}, "formation_energy_ev_per_atom": {"mean": 0.102, "standard_error": 0.003}, "r2scan_gap_ev": {"mean": 0.438, "standard_error": 0.08}, "r2scan_gap_without_tail_states_ev": {"mean": 0.943, "standard_error": 0.02}, "hse06_gap_ev": {"mean": 0.648, "standard_error": 0.114}, "hse06_gap_without_tail_states_ev": {"mean": 1.268, "standard_error": 0.028}, "each_glass_density_g_per_cm3": [5.594, 5.563, 5.577, 5.537, 5.585, 5.595, 5.594, 5.565, 5.544, 5.563, 5.548, 5.549, 5.559, 5.574, 5.589, 5.55], "neighbours": {"As": {"As": {"number": 0.522, "distance_angstrom": 2.522}, "Ge": {"number": 0.119, "distance_angstrom": 2.51}, "Te": {"number": 2.401, "distance_angstrom": 2.68}}, "Ge": {"As": {"number": 0.279, "distance_angstrom": 2.51}, "Ge": {"number": 0.021, "distance_angstrom": 2.495}, "Te": {"number": 3.701, "distance_angstrom": 2.642}}, "Te": {"As": {"number": 0.42, "distance_angstrom": 2.68}, "Ge": {"number": 0.278, "distance_angstrom": 2.642}, "Te": {"number": 1.654, "distance_angstrom": 2.916}}}, "small_cells": {"asked": 6, "relaxed": 6, "with_hse06": 6, "whose_relaxation_ended_early": 0, "with_crystalline_order": 0}, "run_times": ["a learned potential's quench at 0.5 K/ps in LAMMPS, 4 melts to a run, 4 runs (400 atoms): 4,090 to 6,691 s each on 4 vCPUs (AMD EPYC, Intel Xeon).", "a learned potential's quench of 6 small cells in LAMMPS (83 atoms): 323 s on 4 vCPUs (AMD EPYC).", "r²SCAN-D3 relaxation, 6 runs (77 to 83 atoms): 162 to 486 s each on 16 vCPUs (AMD EPYC, Intel Xeon).", "r²SCAN-D3 single point, 6 runs (77 to 83 atoms): 9 to 21 s each on 16 vCPUs (AMD EPYC, Intel Xeon).", "HSE06 single point, 6 runs (77 to 83 atoms): 25 to 51 s each on 16 vCPUs (AMD EPYC)."]}